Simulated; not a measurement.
{"series": "Guests put into the same voids of amorphous W₆₄B₂₀N₁₆, in which only the guest changes", "guest": "Ga", "host": "amorphous W₆₄B₂₀N₁₆", "what": "One extra Ga atom, put in turn into each cell's roomiest void and the roomiest that lies 4.5 Å or more from that, and the lowest way that was found out of the place in which it comes to rest. That can be the site of a host atom, which it has pushed away. These are single hops, often uphill or with neighbours moving too, and not a path across the film.", "method": "Plane-wave PAW DFT in our DFT code, in neutral cells at the host's own lattice, with a Gaussian smearing of 0.1 eV and no vibrational terms. r²SCAN relaxed the atoms to about 0.025 eV/Å, and ran climbing-image elastic bands to 0.06, at the one k-point (¼, ¼, ¼) and without the program's default test that a top has only one unstable direction. Its energies are single points with a search for lower electronic states, on a shifted 2×2×2 mesh, with a smooth cutoff centred on 510 eV, and are extrapolated to no smearing. PBEsol and RPBE have the same structures, scaled to the host's volume in that functional, with no relaxation or search of their own, so a very low barrier can come out negative. They start from r²SCAN's state, or for a foreign guest from V to Ni afresh, with a moment on it.", "search": "The learned potential PET-MAD-S 1.6 let the guest fall, up to six times, to any lower state that it found within 2 Å or behind a barrier under 0.3 eV. It then pulled it in up to 16 directions until it rested in a well 2 Å or more away, and relaxed up to six of those paths. r²SCAN ran up to four of the lowest. From r²SCAN's start, another learned potential then made bands to up to 32 points around the guest, and r²SCAN ran up to three of the lowest. Where r²SCAN met a lower start, both searches proposed again from there, for up to six rounds in all. r²SCAN's lowest band from the last start that moves the guest 1.8 Å or more is given, with any that ends in a well preferred.", "definitions": "The solution energy is the cell's with the guest, less the host's and that of an atom of the guest's element. Where the host relaxed to a lower state once the guest was taken out, that state is the reference (host_settled_by_eV). The barrier is the path's top over its start, and the top over the element is the sum of those two. Any settling of the glass along the path counts in its top and end. Where the guest's resting place includes the chief moves of a still lower state, which the same cell reached once a guest was taken out in another run, that one is the reference (host_settled_in_another_run_by_eV). An element's reference is its crystal, relaxed in each functional: orthorhombic (α) Ga. A rate is (kT/h) exp(−barrier/kT), with that prefactor assumed, for a guest that is already at the start. It ignores the hop back, and so is no rate of diffusion. Neighbours lie within 0.45 Å of the sum of the two covalent radii. Charges and volumes are Bader's, and are null where the program warned of unstable basins at or beside the guest, and for Be, whose charges proved erratic. Moments are Hirshfeld's, and in a host that is otherwise no magnet a small one on the cell alone may be an artefact. atoms_near lists those within 3.6 Å of the guest, by their x, y and z from it in Å. band is at the one k-point, and gives each image's distance of the guest from its start in Å, and its energy in eV. Of the other bands, an unfinished one was usually stopped as too high, so its top is no saddle, and one to no well ends under 0.05 eV below its top. band's_warnings are the program's own codes. estimated_change_at_a_relaxed_volume_eV comes from the pressures and the bulk modulus, and isn't included in any value.", "lab_check": "This missed its check. It rests on three loose measurements of Cu's activation energy, with a mark of 25% on average. The last probably includes the energy of solution, and our mean top over the element is 58% under it. We found no value that we could use for amorphous Ta–N, Ta–Si–N, Ti–Si–N, W–N or a carbide. In 32 scored cases in metallic glasses the same barrier was on average 53% off, and too low in all. So these single hops' barriers and rates shouldn't be taken for those of long-range diffusion. No solution energy was checked.", "known_errors": "Sites differ, so in nitrides and carbides a case's mean solution energy has a standard error of about 0.24 eV (34% of its typical size), and its mean barrier one of 0.23 eV (18%). In other hosts those are 0.16 eV (26%) and 0.18 eV (16%). A missed path leaves a barrier too high, and a missed site leaves a solution energy too high and usually its barrier too low. A settling of the glass that no run exposed counts as binding, and leaves a solution energy too low. The later rounds of the search lowered the first round's top by over 0.1 eV in 161 of 791 voids. In 5% of hops the motion across the top is chiefly the host's, so the barrier of the guest's own step may differ. In 15 cases, a search twice as hard from another seed moved 90 solution energies by a mean of 0.24 eV (31% of their mean size): 22 down and 14 up by over 0.1 eV, and at worst by 2.0. It moved 88 barriers by a mean of 0.29 eV (22% of their mean size): 22 down and 24 up by over 0.1 eV, and at worst by 2.5. It moved those 15 cases' mean barriers by a mean of 0.16 eV (12% of their mean size). Going from the one k-point to the mesh moved 1309 barriers of voids and vacancies by a mean of 0.05 eV (5% of their mean size), and a 3×3×3 mesh then moved 16 voids' barriers by a mean of 0.02 eV (1% of their mean size). VASP's r²SCAN, on the same structures, differed from 23 barriers by a mean of 0.005 eV (0.5% of their mean size). The test of a top's order left 13 voids' barriers unchanged, 12 of them in metallic glasses. Three more, in trial cells of nitrides, gave no comparison, as the repeat found a lower start. No larger cell was tried.", "the_host": {"cells": "3 periodic cells with no surface, chosen from four or five for a low energy and no strong Bragg peak, though so small a cell can be partly ordered or demixed. Learned potentials quenched them from the melt (NEP89, under 1 GPa, at about 10 and 200 K/ps; PET-MAD-S 1.6 at about 400 K/ps), with springs to keep hot anions from pairing. The learned PET-MAD-S 1.6 annealed each briefly and kept whichever of 630 or more local disturbances, swaps of unlike atoms among them, lowered it, and r²SCAN relaxed it to about zero stress. Such a glass can still settle further, and a deposited film can be more porous, less pure or crystalline.", "atoms_in_a_cell": {"B": 22, "N": 18, "W": 70}, "in_r²SCAN_without_spin": {"density_g_cm3": 16.06, "one_cell's_rough_bulk_modulus_GPa": 290, "states_at_the_Fermi_level_per_eV_and_atom": 0.43, "mean_Bader_charges_e": {"B": -0.95, "N": -1.54, "W": 0.7}}}, "over_the_voids": {"solution_energy_eV": {"count": 6, "mean": {"r²SCAN": 0.57, "PBEsol": 0.38, "RPBE": 0.72}, "r²SCAN's_range": [1.02], "r²SCAN's_standard_error": 0.18, "methods'_agreement_beyond_0.05_eV": {"on_each_member's_sign": {"agree": 5, "disagree": 1}, "on_each_pair's_order": {"agree": 14, "disagree": 0, "too_close_to_tell": 1}}}, "barrier_eV": {"count": 6, "mean": {"r²SCAN": 2.44, "PBEsol": 2.56, "RPBE": 2.23}, "r²SCAN's_range": [1.67, 3.21], "r²SCAN's_standard_error": 0.27, "methods'_agreement_beyond_0.05_eV": {"on_each_member's_sign": {"agree": 6, "disagree": 0}, "on_each_pair's_order": {"agree": 14, "disagree": 1}}}, "top_over_the_element_eV": {"count": 6, "mean": {"r²SCAN": 3.01, "PBEsol": 2.94, "RPBE": 2.95}, "r²SCAN's_range": [1.99, 3.9], "r²SCAN's_standard_error": 0.27, "methods'_agreement_beyond_0.05_eV": {"on_each_member's_sign": {"agree": 6, "disagree": 0}, "on_each_pair's_order": {"agree": 14, "disagree": 1}}}}, "voids": [{"cell": 1, "doubts": ["Some of these results are doubtful; see the notes after them."], "barrier_eV": {"PBEsol": 2.53, "RPBE": 2.03}, "end_over_start_eV": {"PBEsol": 1.48, "RPBE": 1.01}, "log10_of_the_hop's_rate_per_s": {"100 °C": {"r²SCAN": -17.3, "PBEsol": -21.3, "RPBE": -14.5, "spread": 6.8}, "400 °C": {"r²SCAN": -3.6, "PBEsol": -5.8, "RPBE": -2.0, "spread": 3.8}}, "host_settled_by_eV": {"r²SCAN": 0.46}, "in_r²SCAN": {"start's_distance_from_the_void_Å": 0.2, "at_the_start": {"neighbours": {"N": {"count": 1, "shortest_Å": 2.11, "mean_Å": 2.11}, "W": {"count": 8, "shortest_Å": 2.53, "mean_Å": 2.67}}, "charge_e": 0.1, "volume_Å³": 11.8, "moment_μB": 0.0, "atoms_near": "N -1.59 -0.71 1.19; W 0.91 -1.16 -2.06; W -0.98 -2.35 -0.14; W 1.59 0.89 1.79; N 0.67 -0.76 2.35; W -1.01 0.99 -2.19; W 1.50 2.01 -0.92; N 0.62 2.43 0.93; W -1.23 2.38 0.16; W 1.50 -1.99 0.99; N -2.55 0.96 -0.72; W -0.90 0.37 2.93; W 3.32 -0.56 -0.38; W -3.14 0.57 1.26; B 1.12 -3.11 -0.94; N -2.56 -1.89 -1.33"}, "host_atoms_displaced_over_1_Å_at_the_start": {"B": 1, "N": 1}, "rise_in_the_cell's_pressure_on_insertion_GPa": 1.99, "estimated_change_at_a_relaxed_volume_eV": {"solution_energy": -0.09, "barrier": -0.24}, "at_the_top": {"neighbours": {"B": {"count": 1, "shortest_Å": 2.27, "mean_Å": 2.27}, "W": {"count": 7, "shortest_Å": 2.32, "mean_Å": 2.7}}, "charge_e": -0.11, "volume_Å³": 14.3, "moment_μB": 0.0}, "moving_most_across_the_top": "the guest", "at_the_end": {"neighbours": {"B": {"count": 1, "shortest_Å": 2.2, "mean_Å": 2.2}, "W": {"count": 9, "shortest_Å": 2.56, "mean_Å": 2.74}}, "charge_e": -0.24, "volume_Å³": 13.3, "moment_μB": 0.0}, "jump_Å": 3.39, "neighbours_left_behind": 6, "other_atoms_that_moved_over_1_Å": ["B 2.5", "B 1.2", "B 1.0"], "band": [[0.0, 0.0], [0.0, -0.05], [0.2, 0.16], [0.4, 0.31], [0.6, 0.71], [0.7, 1.0], [1.0, 1.49], [2.0, 2.26], [2.9, 2.06], [3.3, 1.61], [3.4, 1.17]], "band's_warnings": ["neb_end_point"], "other_bands'_tops_eV": ["2.35", "2.40", "2.46 (unfinished)", "2.94 (unfinished)", "3.18 (unfinished)"], "moved_with_spin": false, "rise_in_the_cell's_pressure_from_start_to_top_GPa": 2.23}, "notes_on_the_results": {"doubts": ["The host settled by 0.5 eV around this guest, so its cell is no longer quite the one that other guests met."]}}, {"cell": 1, "solution_energy_eV": {"PBEsol": -0.37, "RPBE": 0.14}, "barrier_eV": {"r²SCAN": 3.0, "PBEsol": 3.2, "RPBE": 2.68}, "top_over_the_element_eV": {"PBEsol": 2.83, "RPBE": 2.82}, "end_over_start_eV": {"r²SCAN": 2.93, "PBEsol": 3.18, "RPBE": 2.66}, "log10_of_the_hop's_rate_per_s": {"100 °C": {"r²SCAN": -27.7, "PBEsol": -30.3, "RPBE": -23.3, "spread": 7.0}, "400 °C": {"r²SCAN": -9.3, "PBEsol": -10.8, "RPBE": -6.9, "spread": 3.9}}, "host_settled_in_another_run_by_eV": {"r²SCAN": 0.1}, "in_r²SCAN": {"start's_distance_from_the_void_Å": 0.9, "at_the_start": {"neighbours": {"N": {"count": 1, "shortest_Å": 2.29, "mean_Å": 2.29}, "W": {"count": 9, "shortest_Å": 2.48, "mean_Å": 2.8}}, "charge_e": 0.06, "volume_Å³": 13.3, "moment_μB": 0.0, "atoms_near": "N 0.35 0.62 2.18; N 0.52 -0.15 -2.38; W -2.12 -1.29 -0.01; W 2.19 0.61 1.17; W -1.66 2.06 -0.39; W 2.29 -0.69 -1.23; W 0.92 1.82 -1.86; W -0.39 -2.05 -1.96; W 0.17 -1.39 2.64; N 1.32 -2.47 -1.08; W -1.76 0.75 2.31; N -2.82 0.29 -1.09; B 0.39 3.15 -0.14; W -1.52 0.22 -2.84; W 0.19 2.70 1.93"}, "host_atoms_displaced_over_1_Å_at_the_start": {"B": 2, "N": 2, "W": 1}, "rise_in_the_cell's_pressure_on_insertion_GPa": 1.97, "estimated_change_at_a_relaxed_volume_eV": {"solution_energy": -0.05, "barrier": -0.29}, "at_the_top": {"neighbours": {"W": {"count": 7, "shortest_Å": 2.36, "mean_Å": 2.67}}, "charge_e": -0.07, "volume_Å³": 14.3, "moment_μB": 0.0, "atoms_near": "W -1.73 1.12 -1.17; W 1.46 0.48 1.88; W 0.61 -2.13 1.12; W 0.32 -0.18 -2.63; W -1.31 -1.90 -1.38; N 2.01 -0.57 -1.70; B -2.39 0.83 1.24; N 0.73 -2.76 -0.83; W -2.26 -1.59 1.29; W -0.82 2.48 1.57; N 0.47 -0.94 2.90; N 1.21 2.50 1.41; B 2.69 -1.40 1.44; N -1.06 2.71 -2.03"}, "moving_most_across_the_top": "the guest", "at_the_end": {"neighbours": {"B": {"count": 1, "shortest_Å": 2.07, "mean_Å": 2.07}, "W": {"count": 7, "shortest_Å": 2.44, "mean_Å": 2.65}}, "charge_e": -0.15, "volume_Å³": 13.5, "moment_μB": 0.0}, "jump_Å": 2.84, "neighbours_left_behind": 7, "other_atoms_that_moved_over_1_Å": ["N 1.5", "N 1.3"], "band": [[0.0, 0.0], [0.8, 0.41], [1.5, 0.25], [1.7, -0.02], [1.6, 0.53], [1.6, 0.54], [1.6, 2.11], [1.7, 2.64], [2.1, 2.9], [2.4, 2.87], [2.8, 2.78]], "other_bands'_tops_eV": ["4.02", "3.83 (unfinished)", "6.41 (unfinished)", "3.16 (unfinished)"], "moved_with_spin": false, "rise_in_the_cell's_pressure_from_start_to_top_GPa": 2.91}}, {"cell": 2, "doubts": ["Some of these results are doubtful; see the notes after them."], "solution_energy_eV": {"r²SCAN": 0.31, "PBEsol": 0.05, "RPBE": 0.41}, "barrier_eV": {"r²SCAN": 1.67, "PBEsol": 1.66, "RPBE": 1.6}, "top_over_the_element_eV": {"r²SCAN": 1.99, "PBEsol": 1.71, "RPBE": 2.01}, "end_over_start_eV": {"r²SCAN": 1.52, "PBEsol": 1.61, "RPBE": 1.44}, "log10_of_the_hop's_rate_per_s": {"100 °C": {"r²SCAN": -9.7, "PBEsol": -9.5, "RPBE": -8.8, "spread": 0.9}, "400 °C": {"r²SCAN": 0.6, "PBEsol": 0.7, "RPBE": 1.1, "spread": 0.5}}, "host_settled_by_eV": {"r²SCAN": 1.31}, "in_r²SCAN": {"start's_distance_from_the_void_Å": 0.5, "at_the_start": {"neighbours": {"N": {"count": 1, "shortest_Å": 2.01, "mean_Å": 2.01}, "W": {"count": 7, "shortest_Å": 2.51, "mean_Å": 2.62}}, "charge_e": 0.1, "volume_Å³": 12.4, "moment_μB": 0.0}, "host_atoms_displaced_over_1_Å_at_the_start": {"B": 1, "N": 3, "W": 2}, "rise_in_the_cell's_pressure_on_insertion_GPa": 2.43, "estimated_change_at_a_relaxed_volume_eV": {"solution_energy": -0.05, "barrier": 0.0}, "at_the_top": {"neighbours": {"N": {"count": 2, "shortest_Å": 1.99, "mean_Å": 2.08}, "W": {"count": 8, "shortest_Å": 2.53, "mean_Å": 2.85}}, "charge_e": 0.69, "volume_Å³": 11.4, "moment_μB": 0.0, "atoms_near": "N -0.04 -1.63 -1.15; N 1.86 -0.96 0.53; N -1.23 0.55 -2.06; W -1.92 1.61 -0.35; W 2.32 1.10 0.28; N -2.55 -0.39 -0.10; W -0.15 1.80 1.93; W 0.90 -0.81 2.37; W -0.66 -2.62 0.62; W -2.14 -1.33 -1.90; W 2.03 -2.21 -1.13; N -2.13 1.66 1.74; N 1.91 1.10 2.38; W 0.02 2.07 -2.51; W 0.77 3.36 -0.02; W 0.04 -0.80 -3.45"}, "moving_most_across_the_top": "B, 6.5 Å from the guest", "at_the_end": {"neighbours": {"N": {"count": 2, "shortest_Å": 2.01, "mean_Å": 2.11}, "W": {"count": 8, "shortest_Å": 2.55, "mean_Å": 2.86}}, "charge_e": 0.61, "volume_Å³": 11.9, "moment_μB": 0.0}, "jump_Å": 2.34, "neighbours_left_behind": 4, "other_atoms_that_moved_over_1_Å": [], "band": [[0.0, 0.0], [0.2, 0.54], [1.2, 1.66], [1.9, 1.72], [2.2, 1.74], [2.3, 1.73], [2.3, 1.51]], "other_bands'_tops_eV": ["2.21", "1.72 (to no well)", "2.80 (unfinished)", "2.81 (unfinished)"], "moved_with_spin": false, "rise_in_the_cell's_pressure_from_start_to_top_GPa": -0.06}, "notes_on_the_results": {"doubts": ["The host settled by 1.3 eV around this guest, so its cell is no longer quite the one that other guests met."]}}, {"cell": 2, "doubts": ["Some of these results are doubtful; see the notes after them."], "solution_energy_eV": {"r²SCAN": 0.68, "PBEsol": 0.61, "RPBE": 0.75}, "barrier_eV": {"r²SCAN": 3.21, "PBEsol": 3.48, "RPBE": 3.06}, "top_over_the_element_eV": {"r²SCAN": 3.9, "PBEsol": 4.09, "RPBE": 3.8}, "end_over_start_eV": {"r²SCAN": 2.97, "PBEsol": 3.16, "RPBE": 2.85}, "log10_of_the_hop's_rate_per_s": {"100 °C": {"r²SCAN": -30.5, "PBEsol": -34.1, "RPBE": -28.4, "spread": 5.7}, "400 °C": {"r²SCAN": -10.9, "PBEsol": -12.9, "RPBE": -9.7, "spread": 3.2}}, "in_r²SCAN": {"start's_distance_from_the_void_Å": 1.2, "at_the_start": {"neighbours": {"B": {"count": 2, "shortest_Å": 2.1, "mean_Å": 2.12}, "W": {"count": 7, "shortest_Å": 2.53, "mean_Å": 2.72}}, "charge_e": -0.06, "volume_Å³": 13.0, "moment_μB": 0.0, "atoms_near": "B 1.08 1.20 1.35; B -0.68 -1.74 1.03; W -0.54 -2.07 -1.34; W -1.17 2.13 0.81; W -1.44 0.73 -2.03; W 1.17 -1.06 2.13; W 1.75 -0.55 -1.96; W 0.75 2.69 -0.86; N 1.84 1.46 -1.98; W -2.88 -0.99 0.58; N -2.64 0.82 1.48; N 1.58 -2.54 -1.29; B 2.68 2.05 0.72; W 3.34 -0.20 1.02; W -0.47 1.18 3.26"}, "host_atoms_displaced_over_1_Å_at_the_start": {"B": 1, "N": 1, "W": 1}, "rise_in_the_cell's_pressure_on_insertion_GPa": 3.26, "estimated_change_at_a_relaxed_volume_eV": {"solution_energy": -0.18, "barrier": -0.39}, "at_the_top": {"neighbours": {"N": {"count": 2, "shortest_Å": 1.98, "mean_Å": 1.99}, "W": {"count": 8, "shortest_Å": 2.44, "mean_Å": 2.68}}, "charge_e": 0.37, "volume_Å³": 11.4, "moment_μB": 0.0, "atoms_near": "N -0.34 -0.56 1.87; N -0.11 0.11 -1.99; W -0.79 1.60 1.66; W -1.04 -1.75 -1.43; W 1.95 0.41 -1.54; W 0.23 -2.39 1.13; W 1.74 -0.16 2.01; W 1.42 2.25 0.49; W -2.23 0.57 -1.47; B -2.69 0.94 0.61; W 0.03 2.06 -2.53"}, "moving_most_across_the_top": "N, 5.7 Å from the guest", "at_the_end": {"neighbours": {"N": {"count": 2, "shortest_Å": 1.97, "mean_Å": 2.0}, "W": {"count": 8, "shortest_Å": 2.46, "mean_Å": 2.68}}, "charge_e": 0.35, "volume_Å³": 11.5, "moment_μB": 0.0}, "jump_Å": 3.17, "neighbours_left_behind": 6, "other_atoms_that_moved_over_1_Å": ["W 1.2", "B 1.2"], "band": [[0.0, 0.0], [0.1, 0.27], [0.1, 0.38], [0.2, 0.38], [0.4, 0.32], [0.5, 0.37], [1.6, 1.83], [2.6, 2.2], [3.1, 2.26], [3.0, 3.28], [3.2, 3.0]], "other_bands'_tops_eV": ["3.45", "3.85", "3.95", "3.64 (to no well)", "3.92 (unfinished)"], "moved_with_spin": false, "rise_in_the_cell's_pressure_from_start_to_top_GPa": 2.74}, "notes_on_the_results": {"doubts": ["The motion across the top is chiefly that of other atoms, so the barrier of the hopping atom's own step may differ."]}}, {"cell": 3, "took_the_site_of_a_host_atom": "B", "solution_energy_eV": {"r²SCAN": 0.61, "PBEsol": 0.4, "RPBE": 0.75}, "barrier_eV": {"r²SCAN": 2.8, "PBEsol": 2.73, "RPBE": 2.54}, "top_over_the_element_eV": {"r²SCAN": 3.42, "PBEsol": 3.13, "RPBE": 3.29}, "end_over_start_eV": {"r²SCAN": 1.88, "PBEsol": 2.07, "RPBE": 1.78}, "log10_of_the_hop's_rate_per_s": {"100 °C": {"r²SCAN": -25.0, "PBEsol": -24.0, "RPBE": -21.4, "spread": 3.6}, "400 °C": {"r²SCAN": -7.9, "PBEsol": -7.3, "RPBE": -5.9, "spread": 2.0}}, "in_r²SCAN": {"start's_distance_from_the_void_Å": 1.7, "at_the_start": {"neighbours": {"B": {"count": 2, "shortest_Å": 2.25, "mean_Å": 2.32}, "N": {"count": 1, "shortest_Å": 2.26, "mean_Å": 2.26}, "W": {"count": 7, "shortest_Å": 2.53, "mean_Å": 2.73}}, "charge_e": 0.31, "volume_Å³": 12.2, "moment_μB": 0.0}, "host_atoms_displaced_over_1_Å_at_the_start": {"B": 2, "N": 1}, "rise_in_the_cell's_pressure_on_insertion_GPa": 2.4, "estimated_change_at_a_relaxed_volume_eV": {"solution_energy": -0.08, "barrier": -0.08}, "at_the_top": {"neighbours": {"B": {"count": 1, "shortest_Å": 2.12, "mean_Å": 2.12}, "N": {"count": 1, "shortest_Å": 2.28, "mean_Å": 2.28}, "W": {"count": 5, "shortest_Å": 2.6, "mean_Å": 2.82}}, "charge_e": 0.43, "volume_Å³": 13.7, "moment_μB": 0.0}, "moving_most_across_the_top": "W, 2.8 Å from the guest", "at_the_end": {"neighbours": {"B": {"count": 1, "shortest_Å": 2.09, "mean_Å": 2.09}, "N": {"count": 1, "shortest_Å": 2.07, "mean_Å": 2.07}, "W": {"count": 6, "shortest_Å": 2.71, "mean_Å": 2.87}}, "charge_e": 0.54, "volume_Å³": 13.4, "moment_μB": 0.0}, "jump_Å": 2.0, "neighbours_left_behind": 5, "other_atoms_that_moved_over_1_Å": ["W 2.2"], "band": [[0.0, 0.0], [0.1, 0.18], [0.3, 0.57], [0.5, 1.26], [0.9, 1.97], [1.2, 2.49], [1.4, 2.75], [1.6, 2.5], [1.8, 2.05], [1.9, 2.02], [2.0, 1.97]], "other_bands'_tops_eV": ["3.46", "2.71 (to no well)", "2.71 (to no well)", "3.39 (unfinished)", "3.50 (unfinished)", "4.89 (unfinished)"], "moved_with_spin": false, "rise_in_the_cell's_pressure_from_start_to_top_GPa": 0.99}}, {"cell": 3, "solution_energy_eV": {"r²SCAN": 1.02, "PBEsol": 0.94, "RPBE": 1.22}, "barrier_eV": {"r²SCAN": 1.72, "PBEsol": 1.75, "RPBE": 1.48}, "top_over_the_element_eV": {"r²SCAN": 2.75, "PBEsol": 2.69, "RPBE": 2.71}, "end_over_start_eV": {"r²SCAN": 0.06, "PBEsol": -0.06, "RPBE": -0.12}, "log10_of_the_hop's_rate_per_s": {"100 °C": {"r²SCAN": -10.4, "PBEsol": -10.7, "RPBE": -7.2, "spread": 3.5}, "400 °C": {"r²SCAN": 0.2, "PBEsol": 0.1, "RPBE": 2.0, "spread": 1.9}}, "in_r²SCAN": {"start's_distance_from_the_void_Å": 0.2, "at_the_start": {"neighbours": {"B": {"count": 1, "shortest_Å": 2.36, "mean_Å": 2.36}, "N": {"count": 2, "shortest_Å": 1.89, "mean_Å": 2.04}, "W": {"count": 8, "shortest_Å": 2.44, "mean_Å": 2.73}}, "charge_e": 0.58, "volume_Å³": 10.2, "moment_μB": 0.0}, "host_atoms_displaced_over_1_Å_at_the_start": {"N": 1}, "rise_in_the_cell's_pressure_on_insertion_GPa": 2.02, "estimated_change_at_a_relaxed_volume_eV": {"solution_energy": -0.06, "barrier": -0.16}, "at_the_top": {"neighbours": {"B": {"count": 1, "shortest_Å": 2.19, "mean_Å": 2.19}, "W": {"count": 7, "shortest_Å": 2.5, "mean_Å": 2.77}}, "charge_e": 0.03, "volume_Å³": 14.0, "moment_μB": 0.0}, "moving_most_across_the_top": "the guest", "at_the_end": {"neighbours": {"B": {"count": 1, "shortest_Å": 2.34, "mean_Å": 2.34}, "W": {"count": 8, "shortest_Å": 2.54, "mean_Å": 2.69}}, "charge_e": -0.25, "volume_Å³": 13.7, "moment_μB": 0.0}, "jump_Å": 3.73, "neighbours_left_behind": 9, "other_atoms_that_moved_over_1_Å": ["W 1.7", "B 1.2"], "band": [[0.0, 0.0], [0.1, 0.2], [0.6, 1.26], [1.2, 0.64], [2.1, 1.32], [2.9, 1.88], [3.5, 1.54], [3.6, 1.71], [3.6, 1.13], [3.7, 0.39], [3.7, 0.09]], "other_bands'_tops_eV": ["2.17", "2.17", "2.10 (unfinished)", "2.27 (unfinished)", "2.43 (unfinished)", "3.07 (unfinished)"], "moved_with_spin": false, "rise_in_the_cell's_pressure_from_start_to_top_GPa": 1.84}}], "run_times": ["a search for paths on the learned potential PET-MAD-S 1.6 (111 atoms): 4,698 s on 16 vCPUs (Intel Xeon).", "r²SCAN relaxations and elastic bands in our DFT code, for a guest in a void, 24 runs (111 atoms): 49 to 132 s each on one H100.", "searches for saddles and their ends with a learned potential, and not DFT, 13 runs (111 atoms): 53 to 171 s each on one shared H100.", "a search for paths on the learned potential PET-MAD-S 1.6, 5 runs (111 atoms): 1,149 to 3,783 s each on 4 vCPUs (AMD EPYC, Intel Xeon).", "searches for lower electronic states, and single points in r²SCAN, PBEsol and RPBE, in our DFT code, 8 runs (110 to 111 atoms): 32 to 113 s each on one H100.", "r²SCAN relaxation of an element's crystal in our DFT code (4 atoms): 23 s on 8 vCPUs (AMD EPYC).", "PBEsol relaxation of an element's crystal in our DFT code (4 atoms): 18 s on 8 vCPUs (AMD EPYC).", "RPBE relaxation of an element's crystal in our DFT code (4 atoms): 18 s on 8 vCPUs (AMD EPYC).", "searches for lower electronic states, and single points in r²SCAN, PBEsol and RPBE, in our DFT code, 3 runs (110 atoms): 34 to 39 s each on one H200."]}